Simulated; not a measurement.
{"layers_of": "Cl", "formula": "Cl", "series": "Only the coverage changes.", "face": "C54-TiSi₂(131)", "about": "Part of a network of reactions for the thermal atomic layer deposition of TiSi2 on itself. The slab was cut from the crystal at rev-vdW-DF2's lattice (a = 4.805, b = 8.267, c = 8.541 Å), and is 7.5 Å thick, with its lowest 50% of atoms held and Si and Ti outermost. In rev-vdW-DF2 its surface energy is 10% above that of the lowest face that was tried, (111), at chemical potentials midway between those of the film's equilibria with its two neighbouring solids. In rev-vdW-DF2's tests of this slab with Cl, CO and an adatom, a finer k-mesh than the energies' moved an energy of adsorption by up to 0.01 eV (0.8%), a wider cell (where the site was the same) by 0.008 eV (0.5%), and more held layers by 0.01 eV (0.7%), where the percentages are of those energies' mean size. By rev-vdW-DF2's static energies this ending would take up more Si even at the film's Si-poor limit, so a lone fragment here binds to a face that would probably be partly covered. The film is taken to be this form of the crystal, though it may grow in another, or be amorphous.", "method": "Plane-wave PAW DFT in our DFT code. rev-vdW-DF2 made the structures and vibrations, from starts that learned potentials proposed, and r²SCAN+rVV10, optB88-vdW and RPBE are single points on those structures. optB88-vdW is close kin to rev-vdW-DF2, so their agreement shows little. RPBE has no dispersion, so it binds large fragments too weakly, to the slab and to each other. A star marks what is adsorbed. Energies are electronic, with no zero-point energy unless they say so. PET-MAD ran with D3 dispersion. The slab is Ti24Si48, with its lowest 36 atoms held, in a cell of 1.11 nm² by 25 Å, with a dipole correction. Its k-mesh is 2×2 shifted for structures and 3×3 shifted for energies, which are extrapolated from a Gaussian smearing of 0.2 eV. Each energy had a search for lower electronic states. rev-vdW-DF2's also tested for a magnet, and the other methods have spin only where it found one. Each layer is the lowest that was found with every copy whole and touching the slab, and with no atom of the slab over about 1.8 Å from its site. It has to repeat with the cell, so an order that doesn't fit is missed. Copies may not come within bonding distance, of about 1.25 single bonds, except by metal, Si or B atoms, or as bare P. Nothing here tests a layer against breaking up, or against a compound of the film.", "known_errors": ["Against 9 binding energies of H, O and small molecules on Ru, Rh and Ir, derived from measurements, the mean absolute error was 0.33 eV (29% of the mean size) in rev-vdW-DF2, 0.49 (43%) in r²SCAN+rVV10, 0.33 (29%) in optB88-vdW and 0.29 (25%) in RPBE. In rev-vdW-DF2, all of them were too strong. RPBE's error is mostly that of NH₃ and two alkanes, which it binds too weakly or not at all. In rev-vdW-DF2, 7 differences between them of over 0.2 eV (0.61 on average) were 25% off, and 100% had the right sign. So rev-vdW-DF2 missed our pass mark (0.2 eV and 25%, with differences under 50% off and 85% right in sign). Trends between faces are barely tested. No measured case had a halogen, a precursor or a large ligand, or was on Mo or a compound.", "Against the 7 densest layers seen in vacuum on Ru and Rh, the mean absolute error was 0.10 of a layer (17% of the mean size) in rev-vdW-DF2, 0.14 (23%) in r²SCAN+rVV10, 0.10 (17%) in optB88-vdW and 0.08 (14%) in RPBE. Ours end where one more molecule binds by under 30 kT, partly at assumed temperatures, and Cl's and Br's were 56% and 31% too dense in rev-vdW-DF2, though slow sticking may limit the measured ones. Against 2 measured falls of binding with coverage on Ru, the mean absolute error was 0.18 eV (41% of the mean size) in rev-vdW-DF2, 0.15 (34%) in r²SCAN+rVV10, 0.18 (40%) in optB88-vdW and 0.07 (16%) in RPBE. So rev-vdW-DF2 met our pass mark (20% in the layers, and 0.2 eV and 50% in the falls). No measured case was of a large ligand, or on Mo or a compound.", "For 42 random fragments and faces, a search twice as long from another seed differed by 0.010 eV a copy on average over 216 counts (4% of their mean change with coverage), and 0.24 at worst, where no atom of the slab had moved by over 0.8 Å. Where one had, it was 0.037 eV a copy on average over 69 counts (11% of their mean change with coverage), and 0.23 at worst.", "In 54 random cases with no spin in the narrower cells, VASP's r²SCAN+rVV10 gave the changes in a copy's mean energy with coverage within 0.011 eV of this program's on average (2.4% of their mean size), and 0.05 eV at worst."], "search": "At each count the learned potential PET-MAD began 64 to 80 relaxations, of ordered and random arrangements and of changes to the lowest. Another learned potential also ranked the lowest, with short anneals. DFT relaxed up to 4 of each count, and a lower one may exist.", "reaction": "½ Cl2(g) → Cl*", "how_to_read": "A further copy's energy is the mean for those added since the row before. Structures have z from the clean slab's highest atom. Only the last listed copy vibrates, with everything else still, and it needn't be a typical one.", "clean_face_in_rev-vdW-DF2": {"sides_Å": [[11.3, 0.0], [-0.33, 9.78]], "repeats_of_its_smallest_cell": 3, "work_function_eV": 4.38, "highest_atoms_Å": "Si 7.23 2.15 -2.34; Si 3.25 8.67 -2.34; Si 10.89 5.41 -2.34; Ti 9.73 1.04 -2.31; Ti 5.75 7.56 -2.31; Ti 2.09 4.30 -2.31; Si 4.61 3.26 -2.24; Si 0.95 0.00 -2.24; Si 8.27 6.52 -2.24; Si 8.34 4.55 -0.61; Si 4.68 1.29 -0.61; Si 0.70 7.81 -0.61; Ti 10.79 3.55 -0.62; Ti 7.13 0.28 -0.62; Ti 3.15 6.81 -0.62; Si 1.98 2.47 -0.55; Si 9.29 8.99 -0.55; Si 5.63 5.73 -0.55; Si 11.26 1.05 -0.03; Si 7.28 7.57 -0.03; Si 3.62 4.31 -0.03; Ti 6.21 3.27 -0.07; Ti 2.55 0.00 -0.07; Ti 9.87 6.53 -0.07; Si 8.75 2.11 0.00; Si 4.76 8.63 0.00; Si 1.10 5.37 0.00"}, "layers": [{"copies": 1, "per_nm²": 0.9, "each_further_copy_eV": {"rev-vdW-DF2": -2.87, "r²SCAN+rVV10": -3.04, "optB88-vdW": -2.94, "RPBE": -2.57, "range": "0.47 eV, 16% of their mean size (0.17 eV without RPBE)", "signs": "agree"}, "in_rev-vdW-DF2": {"copies_by_their_bonds": {"Cl to 1 Ti": 1}, "bonds_to_the_slab_Å": {"Cl–Ti": "2.23"}, "mean_bader_charge_e": -0.59, "work_function_eV": 4.92, "largest_move_of_a_slab_atom_Å": 0.17, "the_last_copy's_wavenumbers_cm-1": "54 67 306", "structure_Å": "Cl 2.21 9.88 2.33"}}, {"copies": 4, "per_nm²": 3.6, "each_further_copy_eV": {"rev-vdW-DF2": -2.59, "r²SCAN+rVV10": -2.73, "optB88-vdW": -2.64, "RPBE": -2.21, "range": "0.52 eV, 20% of their mean size (0.14 eV without RPBE)", "signs": "agree"}, "mean_of_all_copies_eV": {"rev-vdW-DF2": -2.66, "r²SCAN+rVV10": -2.81, "optB88-vdW": -2.71, "RPBE": -2.3}, "in_rev-vdW-DF2": {"copies_by_their_bonds": {"Cl to 1 Ti": 3, "Cl to 1 Si and 1 Ti": 1}, "bonds_to_the_slab_Å": {"Cl–Si": "2.32", "Cl–Ti": "2.21 to 2.53"}, "to_the_nearest_other_copy_Å": "4.04 to 4.51", "mean_bader_charge_e": -0.57, "work_function_eV": 5.71, "largest_move_of_a_slab_atom_Å": 0.34, "the_last_copy_is_bonded": "Cl to 1 Si and 1 Ti", "the_last_copy's_wavenumbers_cm-1": "86 119 242", "structure_Å": "Cl 6.21 3.30 2.33; Cl 2.19 9.84 2.32; Cl 9.86 6.68 2.31; Cl 6.10 9.07 1.66"}}, {"copies": 6, "per_nm²": 5.4, "each_further_copy_eV": {"rev-vdW-DF2": -2.15, "r²SCAN+rVV10": -2.27, "optB88-vdW": -2.15, "RPBE": -1.68, "range": "0.59 eV, 29% of their mean size (0.12 eV without RPBE)", "signs": "agree"}, "mean_of_all_copies_eV": {"rev-vdW-DF2": -2.49, "r²SCAN+rVV10": -2.63, "optB88-vdW": -2.53, "RPBE": -2.1}, "in_rev-vdW-DF2": {"copies_by_their_bonds": {"Cl to 1 Ti": 3, "Cl to 1 Si and 1 Ti": 3}, "bonds_to_the_slab_Å": {"Cl–Si": "2.33 to 2.36", "Cl–Ti": "2.22 to 2.58"}, "to_the_nearest_other_copy_Å": "3.93 to 4.44", "mean_bader_charge_e": -0.59, "work_function_eV": 5.67, "largest_move_of_a_slab_atom_Å": 0.32, "the_last_copy_is_bonded": "Cl to 1 Si and 1 Ti", "the_last_copy's_wavenumbers_cm-1": "92 109 236", "structure_Å": "Cl 9.80 6.63 2.32; Cl 10.14 2.50 1.65; Cl 6.23 3.38 2.33; Cl 2.96 5.55 1.64; Cl 2.21 9.93 2.34; Cl 6.58 8.78 1.64"}}, {"copies": 7, "per_nm²": 6.3, "mean_of_all_copies_eV": {"rev-vdW-DF2": -2.36, "r²SCAN+rVV10": -2.52, "optB88-vdW": -2.4, "RPBE": -1.95}, "in_rev-vdW-DF2": {"copies_by_their_bonds": {"Cl to 1 Si and 1 Ti": 3, "Cl to 1 Ti": 2, "Cl to 2 Ti": 1, "Cl to 1 Si": 1}, "bonds_to_the_slab_Å": {"Cl–Si": "2.14 to 2.29", "Cl–Ti": "2.22 to 2.54"}, "to_the_nearest_other_copy_Å": "3.37 to 3.81", "mean_bader_charge_e": -0.62, "work_function_eV": 5.58, "largest_move_of_a_slab_atom_Å": 0.82, "the_last_copy_is_bonded": "Cl to 1 Si", "the_last_copy's_wavenumbers_cm-1": "78 98 296", "structure_Å": "Cl 9.85 6.72 2.33; Cl 0.88 0.38 1.90; Cl 3.09 7.95 1.60; Cl 6.39 3.48 2.34; Cl 6.78 8.86 1.61; Cl 9.94 2.90 1.74; Cl 2.97 4.30 2.12"}}, {"copies": 8, "per_nm²": 7.2, "mean_of_all_copies_eV": {"rev-vdW-DF2": -2.26, "r²SCAN+rVV10": -2.41, "optB88-vdW": -2.3, "RPBE": -1.83}, "in_rev-vdW-DF2": {"copies_by_their_bonds": {"Cl to 1 Si and 1 Ti": 4, "Cl to 1 Ti": 2, "Cl to 2 Ti": 1, "Cl to 1 Si": 1}, "bonds_to_the_slab_Å": {"Cl–Si": "2.14 to 2.30", "Cl–Ti": "2.22 to 2.64"}, "to_the_nearest_other_copy_Å": "3.21 to 3.77", "mean_bader_charge_e": -0.62, "work_function_eV": 5.67, "largest_move_of_a_slab_atom_Å": 0.86, "the_last_copy_is_bonded": "Cl to 1 Si and 1 Ti", "the_last_copy's_wavenumbers_cm-1": "120 159 236", "structure_Å": "Cl 9.80 6.68 2.32; Cl 0.57 0.28 1.88; Cl 2.86 7.66 1.60; Cl 6.46 3.69 2.31; Cl 6.73 8.82 1.60; Cl 9.96 2.96 1.73; Cl 2.90 4.36 2.10; Cl 3.87 0.99 2.00"}}, {"copies": 10, "per_nm²": 9.0, "mean_of_all_copies_eV": {"rev-vdW-DF2": -2.06, "r²SCAN+rVV10": -2.2, "optB88-vdW": -2.09, "RPBE": -1.58}, "in_rev-vdW-DF2": {"copies_by_their_bonds": {"Cl to 1 Si and 1 Ti": 5, "Cl to 1 Ti": 3, "Cl to 1 Si": 1, "Cl to 2 Ti": 1}, "bonds_to_the_slab_Å": {"Cl–Si": "2.11 to 2.33", "Cl–Ti": "2.21 to 2.67"}, "to_the_nearest_other_copy_Å": "3.04 to 3.40", "mean_bader_charge_e": -0.61, "work_function_eV": 5.66, "largest_move_of_a_slab_atom_Å": 0.42, "the_last_copy_is_bonded": "Cl to 1 Ti", "the_last_copy's_wavenumbers_cm-1": "88 169 274", "structure_Å": "Cl 3.69 9.64 2.07; Cl 4.10 3.45 1.80; Cl 0.88 4.29 1.62; Cl 6.71 7.66 2.07; Cl 7.14 4.36 2.03; Cl 0.87 0.45 1.96; Cl 10.10 6.89 2.28; Cl 6.81 1.18 1.60; Cl 9.71 2.51 1.61; Cl 3.22 6.60 1.74"}}, {"copies": 11, "per_nm²": 10.0, "each_further_copy_eV": {"rev-vdW-DF2": -0.84, "r²SCAN+rVV10": -0.9, "optB88-vdW": -0.81, "RPBE": -0.05, "range": "0.85 eV, 131% of their mean size (0.09 eV without RPBE)", "signs": "agree"}, "mean_of_all_copies_eV": {"rev-vdW-DF2": -1.95, "r²SCAN+rVV10": -2.08, "optB88-vdW": -1.97, "RPBE": -1.44}, "in_rev-vdW-DF2": {"copies_by_their_bonds": {"Cl to 1 Si and 1 Ti": 6, "Cl to 1 Ti": 2, "Cl to 1 Si and 2 Ti": 1, "Cl to 1 Si": 1, "Cl to 2 Ti": 1}, "bonds_to_the_slab_Å": {"Cl–Si": "2.12 to 2.29", "Cl–Ti": "2.21 to 2.71"}, "to_the_nearest_other_copy_Å": "2.96 to 3.34", "mean_bader_charge_e": -0.62, "work_function_eV": 5.52, "largest_move_of_a_slab_atom_Å": 0.51, "the_last_copy_is_bonded": "Cl to 2 Ti", "the_last_copy's_wavenumbers_cm-1": "189 208 227", "structure_Å": "Cl 9.61 2.59 1.75; Cl 1.04 1.00 1.96; Cl 7.88 6.45 1.68; Cl 7.40 0.11 1.82; Cl -0.02 5.09 1.52; Cl 3.85 10.10 2.11; Cl 6.31 3.40 2.22; Cl 4.80 7.09 1.68; Cl 3.06 4.17 2.09; Cl 10.04 8.47 1.59; Cl 1.90 7.73 1.65"}}, {"copies": 12, "per_nm²": 10.9, "mean_of_all_copies_eV": {"rev-vdW-DF2": -1.84, "r²SCAN+rVV10": -1.97, "optB88-vdW": -1.87, "RPBE": -1.33}, "in_rev-vdW-DF2": {"copies_by_their_bonds": {"Cl to 1 Ti": 3, "Cl to 1 Si": 3, "Cl to 1 Si and 2 Ti": 2, "Cl to 2 Si and 1 Ti": 2, "Cl to 2 Ti": 1, "Cl to 1 Si and 1 Ti": 1}, "bonds_to_the_slab_Å": {"Cl–Si": "2.10 to 2.69", "Cl–Ti": "2.27 to 2.79"}, "to_the_nearest_other_copy_Å": "3.01 to 3.29", "mean_bader_charge_e": -0.61, "work_function_eV": 5.76, "largest_move_of_a_slab_atom_Å": 0.85, "the_last_copy_is_bonded": "Cl to 1 Si and 2 Ti", "the_last_copy's_wavenumbers_cm-1": "139 158 244", "structure_Å": "Cl 3.74 8.11 1.47; Cl 1.28 10.12 2.25; Cl 9.73 5.04 1.80; Cl 7.20 0.32 1.68; Cl 7.05 3.50 2.25; Cl 1.17 6.68 2.62; Cl 4.04 4.79 2.22; Cl 1.19 3.73 1.68; Cl 6.78 6.98 1.95; Cl 10.12 1.87 1.58; Cl 9.81 8.36 1.60; Cl 4.31 1.79 1.42"}}, {"copies": 13, "per_nm²": 11.8, "mean_of_all_copies_eV": {"rev-vdW-DF2": -1.64, "r²SCAN+rVV10": -1.75, "optB88-vdW": -1.66, "RPBE": -1.09}, "in_rev-vdW-DF2": {"copies_by_their_bonds": {"Cl to 1 Si and 1 Ti": 4, "Cl to 1 Ti": 2, "Cl to 1 Si and 2 Ti": 2, "Cl to 1 Si": 2, "Cl to 2 Si and 1 Ti": 2, "Cl to 2 Ti": 1}, "bonds_to_the_slab_Å": {"Cl–Si": "2.09 to 2.64", "Cl–Ti": "2.30 to 2.76"}, "to_the_nearest_other_copy_Å": "2.85 to 3.06", "mean_bader_charge_e": -0.61, "work_function_eV": 5.78, "largest_move_of_a_slab_atom_Å": 0.86, "the_last_copy_is_bonded": "Cl to 1 Si", "the_last_copy's_wavenumbers_cm-1": "148 195 277", "structure_Å": "Cl 1.70 0.82 2.31; Cl 7.46 1.27 1.39; Cl 2.72 8.22 1.52; Cl 9.67 4.75 1.78; Cl 5.37 8.87 2.45; Cl 1.27 3.80 1.59; Cl 6.56 4.03 2.27; Cl 3.86 5.48 1.71; Cl 4.36 2.02 1.41; Cl 9.97 8.57 1.51; Cl 10.36 1.85 1.57; Cl 7.52 6.88 1.71; Cl 0.73 6.53 2.72"}}], "denser_layers": "The search stopped once further copies bound over 3.5 eV more weakly than a lone one on PET-MAD. Beyond 12 in the cell further copies bind over 3.5 eV more weakly than a lone one in rev-vdW-DF2, so those rows are forced packings. A real layer may saturate well before that, or take up more by rebuilding the face further.", "lower_structures": ["In rev-vdW-DF2, with 13 in the cell, a start in which one of the slab's atoms left its site ended 2.44 eV a cell lower, so that layer is at best metastable."], "whether_the_methods_agree_on_further_copies": {"margin_eV": 0.05, "on_each_member's_sign": {"agree": 3, "disagree": 0, "too_close_to_tell": 1}, "on_each_pair's_order": {"agree": 6, "disagree": 0}}, "doubts": ["Some of these results are doubtful; see the notes after them."], "notes_on_the_results": {"doubts": ["With 7, 8, 12, 13 in the cell, atoms of the slab move by up to 0.9 Å, which the listed structures don't show. So those energies include a lifting of atoms or a rebuilding of the face, which wasn't searched for itself. They can lie several eV a cell above the lowest, so no further copy's energy is listed between such a row and the next."]}, "run_times": ["a search for a fragment's layers with the learned potential PET-MAD (88 atoms): 1,793 s on 16 vCPUs (Intel Xeon).", "anneals by molecular dynamics, and relaxations with a learned potential, and not DFT, 9 runs (73 to 85 atoms): 24 to 109 s each on one shared H100.", "relaxations with a learned potential, and not DFT, 9 runs (73 to 85 atoms): 1 to 3 s each on one shared H100.", "rev-vdW-DF2 relaxation of a slab in our DFT code, 36 runs (72 to 85 atoms): 31 to 386 s each on 16 vCPUs (AMD EPYC, Intel Xeon).", "rev-vdW-DF2 single point on a slab in our DFT code, with a search for lower electronic states, 11 runs (72 to 85 atoms): 14 to 610 s each on 16 vCPUs (AMD EPYC, Intel Xeon).", "r²SCAN+rVV10 single point on a slab in our DFT code, with a search for lower electronic states, 10 runs (72 to 85 atoms): 104 to 307 s each on 16 vCPUs (AMD EPYC, Intel Xeon).", "optB88-vdW single point on a slab in our DFT code, with a search for lower electronic states, 10 runs (72 to 85 atoms): 30 to 124 s each on 16 vCPUs (AMD EPYC, Intel Xeon).", "RPBE single point on a slab in our DFT code, with a search for lower electronic states, 10 runs (72 to 85 atoms): 33 to 93 s each on 16 vCPUs (AMD EPYC, Intel Xeon).", "rev-vdW-DF2 force constants of an adsorbate by finite differences in our DFT code, 9 runs (73 to 85 atoms): 58 to 250 s each on 16 vCPUs (AMD EPYC, Intel Xeon)."]}